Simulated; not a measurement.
{"formula": "BiSc3S6", "space_group": "P2_1/m", "property": "core-level shift in X-ray photoemission", "of": {"line": "Sc 2p", "reference": "scandium, in space group 194"}, "method": {"name": "r²SCAN without spin–orbit coupling, with a core electron taken out of one atom in a supercell of 60 atoms, and the valence electrons relaxed (ΔSCF). Our own script subtracts the reference crystal's result", "program": "VASP 6.6.1, with our DFT code and pydefect 0.10.1 for a charged supercell's images", "known_error": "In our tests on 31 lines of mostly covalent crystals with a gap and no oxygen or halogen, it missed the measured shifts by 0.3 eV on average, usually too high, and by about 0.9 in diamond, AlN and ZnS, while in ionic oxides most shifts were about 1 eV too high."}, "notes": ["The hole leaves the supercell charged. The screening part includes a correction of +0.21 eV for its periodic images, with the electrons' permittivity of 8.6 to 9.6 that our DFT code gives in r²SCAN.", "Counted from the valence band's top, as the known error's measurements of such crystals are too, a shift tells as much of that top as of the atom's charge. Counted from the Fermi level, as most spectra are, the line would lie higher by up to that top's real distance from the conduction band. The top is r²SCAN's, whose error differs between kinds of state, so a small shift between two crystals with unlike tops may be the functional's.", "The sites of Sc are numbered as the structure lists them, and a value without a site is the mean over its atoms.", "A positive shift is a higher binding energy than the reference's. The initial-state part is from the level's depth in the ground state, and the screening part is positive where the hole is screened less well than in the reference. Satellites, vibrations and surfaces are left out.", "The level's depth is from the crystal's own cell, and the screening part from two runs of the supercell with the same settings, with the hole and without. There the hole's atom is a species of its own, and the others may have softer PAW files.", "The reference was calculated at its measured structure.", "The remaining notes are on the crystal's structure and ground state.", "Without spin–orbit coupling, the gap in r²SCAN of a compound of Pb, Bi or Po can be far wider than the real one, as it is in PbTe and Bi₂Te₃.", "With spin–orbit coupling a gap in r²SCAN is usually too narrow, so it needn't be nearer the real one than the gap without."], "structure": {"cell": {"a": 10.748, "b": 3.813, "c": 10.882, "beta": 109.63}, "sites": [["Bi", "2e", 0.0355, 0.25, 0.1917], ["Sc", "2e", 0.1607, 0.25, 0.5858], ["Sc", "2e", 0.4416, 0.25, 0.337], ["Sc", "2e", 0.6693, 0.25, 0.9953], ["S", "2e", 0.1223, 0.25, 0.97], ["S", "2e", 0.3911, 0.25, 0.5576], ["S", "2e", 0.4801, 0.25, 0.1144], ["S", "2e", 0.7215, 0.25, 0.7715], ["S", "2e", 0.7976, 0.25, 0.247], ["S", "2e", 0.9197, 0.25, 0.5837]], "relaxed_in": "r²SCAN", "starting_structure": "a calculated one from the Alexandria database"}, "values": {"binding_energy_from_the_valence_band_top_eV": 399.45, "binding_energy_shift_eV": 1.15, "initial_state_part_eV": -0.04, "screening_part_eV": 1.19, "binding_energy_from_the_valence_band_top_by_site_eV": {"Sc1": 399.42, "Sc2": 399.49, "Sc3": 399.44}, "binding_energy_shift_by_site_eV": {"Sc1": 1.12, "Sc2": 1.19, "Sc3": 1.14}, "initial_state_part_by_site_eV": {"Sc1": -0.1, "Sc2": -0.06, "Sc3": 0.04}, "screening_part_by_site_eV": {"Sc1": 1.22, "Sc2": 1.25, "Sc3": 1.09}, "counted_from": "the valence band's top", "reference_counted_from": "the Fermi level"}, "ground_state": {"method": "r²SCAN", "program": "our DFT code", "energy_above_hull_meV_per_atom": 47, "magnetic_order": "none"}, "run_times": {"this_property": ["Our DFT code, r²SCAN DFPT permittivity and Born charges with their ground state (20 atoms, 48 k-points, further k-points of its own for the field's response): 58 s on 16 vCPUs (Intel Xeon).", "pydefect, image-charge correction: 2 s on 4 vCPUs (Intel Xeon).", "Its runs, timed or not, include those on its reference."]}}